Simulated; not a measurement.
{"formula": "La4GeTe2Se", "space_group": "P2/m", "property": "plasma frequency and Fermi velocity", "method": {"name": "r²SCAN+rVV10", "program": "The DFT code and BoltzTraP2 26.3.1", "known_error": "In our tests on 28 metals, its plasma frequencies missed the measured ones by 13% in the median and were mostly too high, most of all in the magnets Fe and FeSn, at 1.7 and 2.6 times the measured."}, "notes": ["BoltzTraP2 interpolated the bands from 4631 irreducible k-points. The sums over the Fermi surface are at 300 K, without spin–orbit coupling. The plasma frequency is Drude's, unscreened. All electrons are taken to have one mean free path λ, which isn't calculated. Correlations that make electrons heavier are left out."], "values": {"plasma_frequency_eV": 3.19, "rms_fermi_velocity_1e5_m_per_s": 5.3, "resistivity_times_mean_free_path_1e-16_ohm_m2": 26.9, "lowest_plasma_frequency_eV": 2.86, "highest_plasma_frequency_eV": 3.48, "resistivity_times_mean_free_path_along_best_axis_1e-16_ohm_m2": 23.2, "resistivity_times_mean_free_path_along_worst_axis_1e-16_ohm_m2": 32.2}, "structure": {"cell": {"a": 7.679, "b": 4.443, "c": 7.854, "beta": 109.14}, "sites": [["La", "2m", 0.2518, 0, 0.7737], ["La", "2n", 0.237, 0.5, 0.2256], ["Ge", "1a", 0, 0, 0], ["Te", "1f", 0, 0.5, 0.5], ["Te", "1g", 0.5, 0, 0.5], ["Se", "1e", 0.5, 0.5, 0]], "relaxed_in": "r²SCAN+rVV10", "starting_structure": "a calculated one from the Alexandria database"}, "ground_state": {"method": "r²SCAN+rVV10", "program": "dft", "energy_above_hull_meV_per_atom": 1, "magnetic_order": "none"}, "notes_on_the_results": {"notes": ["The plasma frequency is 3.48 eV at 4° from a, 3.19 along b and 2.86 at 4° from the normal to the ab plane, with a root mean square of 3.19. On their own k-mesh, these sums have 0.44 states per eV and atom at the Fermi level.", "The resistivity times λ is 23.2 × 10⁻¹⁶ Ω m² along a, 26.7 along b and 32.2 normal to the ab plane, with a harmonic mean of 26.9."]}, "run_times": {"this_property": ["r²SCAN+rVV10 single point with band energies, 11 runs (8 atoms, 200 k-points): from 13 s (bands at 241 k-points) to 54 s (bands at 1,688 k-points) on 16 vCPUs (AMD EPYC), summing to 5.7 min.", "BoltzTraP2, band interpolation and Boltzmann transport, 4 runs (8 atoms, 4 bands): from 3 s (91 irreducible k-points) to 12 s (1,688 irreducible k-points) on 4 vCPUs (AMD EPYC), summing to 22 s.", "BoltzTraP2, band interpolation and Boltzmann transport (8 atoms, 4 bands, 4,631 irreducible k-points): 51 s on 32 vCPUs (AMD EPYC).", "Together these used 2.0 vCPU-hours."]}}